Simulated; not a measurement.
{"material": "amorphous Ge₄₈Te₂₉Se₂₃", "nominal_atomic_percent": {"Ge": 48.0, "Se": 23.0, "Te": 29.0}, "how_its_cells_were_made": "A learned potential (a NEP) cooled 6 melts of about 100 atoms (starting temperature 1200 K) at 0.7 K/ps, under 0.3 GPa, and another, PET-MAD, annealed them. VASP, in r²SCAN+rVV10 without spin, then relaxed each glass's atoms and volume at 0 K. The melts were cooled under a load, which was chosen to bring six trial glasses near their measured densities. So fast a quench leaves more disorder than a real glass has, and the composition may really crystallise or unmix.", "cell": "Number 6 of 6. One cell's values scatter about the glass's.", "atoms_in_the_cell": {"Ge": 48, "Se": 23, "Te": 29}, "structure": {"method": "A learned potential's quench, last relaxed in r²SCAN+rVV10 by our DFT code.", "cubic_cell_side_angstrom": 14.228, "positions_angstrom": {"Ge": [[2.6, 7.21, 9.38], [5.2, 1.44, 13.16], [2.21, 6.65, 13.14], [14.09, 9.08, 13.86], [3.44, 4.03, 3.98], [5.13, 10.56, 8.1], [10.66, 11.01, 12.49], [11.67, 2.53, 6.25], [13.55, 9.71, 10.44], [5.84, 4.3, 10.4], [8.88, 6.26, 8.5], [2.06, 3.03, 1.06], [11.54, 12.7, 8.3], [12.51, 3.9, 14.11], [11.54, 0.29, 0.63], [9.1, 0.27, 6.32], [4.97, 11.02, 4.49], [7.09, 4.14, 5.29], [7.66, 7.69, 6.67], [0.98, 11.37, 2.61], [9.07, 8.36, 13.84], [0.44, 10.81, 7.42], [8.68, 2.58, 13.17], [7.44, 5.87, 11.8], [5.25, 13.02, 7.31], [3.68, 8.57, 7.48], [4.71, 1.81, 9.06], [12.1, 13.48, 4.39], [13.46, 3.1, 3.65], [9.17, 9.33, 9.65], [2.8, 0.45, 3.13], [1.42, 12.55, 0.47], [6.76, 14.13, 5.58], [5.23, 7.45, 3.55], [11.3, 7.07, 6.74], [7.97, 13.69, 0.56], [6.56, 12.42, 10.85], [0.74, 6.01, 6.28], [10.84, 10.58, 1.97], [3.09, 8.59, 0.57], [13.72, 13.85, 13.81], [12.57, 1.64, 11.0], [1.89, 3.49, 11.08], [0.13, 7.38, 9.82], [5.3, 7.35, 6.01], [11.25, 4.98, 3.83], [9.36, 6.61, 3.19], [1.28, 13.95, 9.3]], "Se": [[10.55, 7.42, 1.2], [1.03, 9.01, 1.95], [9.96, 1.65, 4.61], [7.48, 4.25, 8.53], [4.94, 10.77, 10.48], [12.56, 11.01, 0.16], [7.43, 10.0, 7.52], [3.28, 13.94, 0.79], [7.35, 7.61, 10.04], [10.32, 4.7, 6.13], [6.96, 2.23, 11.5], [10.43, 13.17, 2.29], [8.82, 10.69, 0.04], [11.24, 2.49, 1.48], [6.55, 14.12, 9.09], [3.71, 7.63, 11.43], [8.79, 11.69, 10.44], [4.83, 4.99, 6.04], [1.47, 10.7, 9.56], [6.93, 7.41, 13.63], [10.52, 8.43, 11.94], [5.98, 13.14, 13.06], [2.69, 12.3, 4.13]], "Te": [[10.14, 12.1, 6.05], [6.97, 12.53, 3.54], [1.24, 3.43, 5.5], [5.3, 9.68, 2.19], [0.2, 2.11, 13.22], [0.16, 2.25, 9.15], [13.07, 5.67, 8.27], [5.65, 1.95, 4.43], [0.02, 5.75, 11.85], [9.91, 0.23, 12.72], [0.13, 4.87, 1.73], [7.44, 2.13, 1.18], [13.94, 13.35, 6.98], [2.11, 10.62, 13.05], [12.97, 6.98, 4.52], [13.23, 13.23, 11.29], [10.35, 1.28, 8.41], [6.91, 5.54, 2.71], [8.84, 8.77, 4.54], [12.32, 9.79, 7.97], [0.07, 0.62, 2.78], [3.16, 0.38, 7.18], [2.92, 4.68, 8.8], [3.33, 0.93, 11.17], [9.88, 4.77, 12.36], [1.81, 9.24, 5.81], [13.07, 10.91, 4.02], [2.85, 6.54, 3.15], [3.62, 4.39, 13.57]]}}, "density": {"method": "The volume that VASP's r²SCAN+rVV10 gave after the learned potential's quench.", "known_error": "It was about 4% under the measured density in 32 chalcogenide glasses and films.", "g_per_cm3": 5.19}, "thermal_conductivity": {"method": "Calculated by the harmonic theory of Allen and Feldman, in r²SCAN+rVV10 without spin, by our plane-wave PAW DFT code. That relaxed the cell's atoms again at its volume, to 0.003 eV/Å, and found its force constants by perturbation theory, at 300 eV and Γ. They were interpolated to 4×4×4 wavevectors. The long-ranged forces of the Born charges are left out in this cell, where the filled and empty levels at that k-point, which may be a defect's, lie within 0.5 eV, and the levels there are smeared by 0.05 eV. A mode's diffusivity sums its couplings to the others by the heat flux, and we gave that sum's delta function a Gaussian's standard deviation of 0.36 meV, which is four spacings of the lower half of the modes. The modes have Bose–Einstein statistics, and the structure is frozen at every temperature. Anharmonicity, the long free paths of sound waves, any electrons' heat and a film's interfaces are left out.", "known_error": "It usually reads low, and it failed its check on changes. For about 35 chalcogenide glasses and films at room temperature, it gave a median of about 0.75 of the measured value, and 0.6 to 1.15 for eight in ten. Most bulk selenides read about 0.7, as did Ge₂Sb₂Te₅, the best-measured film, while one laboratory's films and two Te-rich glasses mostly read high. It followed the changes among bulk Ge–Ga–Se glasses, but among like tellurides it did worse than assuming none. Other temperatures are unchecked, and many such glasses soften or crystallise below 600 K.", "at_300_k_w_per_m_k": 0.175, "along_x_y_and_z_at_300_k_w_per_m_k": [0.161, 0.19, 0.175], "by_temperature_w_per_m_k": {"100 K": 0.159, "150 K": 0.168, "200 K": 0.172, "250 K": 0.174, "300 K": 0.175, "400 K": 0.176, "500 K": 0.177, "600 K": 0.177}}, "run_times": ["r²SCAN+rVV10 relaxation, perturbation theory and Allen–Feldman sums in our DFT code (100 atoms): 935 s on 16 vCPUs (AMD EPYC)."]}